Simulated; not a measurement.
{"material": "amorphous SiO₂/largely crystalline HfO₂ with an oxide layer of 75% Ge and 25% Sr", "family": "dipole layers between amorphous silica and largely crystalline hafnia", "design": {"dopant": "Ge", "codopant": "Sr", "share": 25}, "added_cations_1e14_per_cm2": {"Ge": 5.44, "Sr": 1.81}, "method": "Learned potentials made this structure. NEP89 quenched the two films, and PET-MAD relaxed them, and then, with every mass set to 25 u, melted the middle of the stack at 5000 K, held it at 3200 K for 4.5 ps, cooled it to 1400 K in 9 ps and then to 100 K, and relaxed it. r²SCAN at 500 eV (PAW, Γ point, dipole correction) then relaxed it for up to 12 steps, towards 0.12 eV/Å. Atoms tagged 0 stayed where the potentials put them, and those tagged 2 moved as one body. The undoped stacks' and crystalline oxides' values were calculated beforehand in the DFT code, with the same PAW files. A threshold shift is the vacuum step of a blank, which is the same stack with a layer of HfO₂, less this stack's.", "check_against_measurements": "This method missed its check: for six elements, differences between mean shifts were 0.32 V off, where 0.25 was allowed and predicting no change gives 0.44. That supports a large change's direction, and not its size. The other quantities are unchecked. No measured shift was compared for Ge. Measured with Sr alone, in other stacks: the most negative of five caps of unknown dose (Kirsch et al., Applied Physics Letters, 2008), whose shifts were 0.25 to 0.6 V in size (Sivasubramani et al., VLSI Symposium 2007).", "limits": "There is no silicon channel, gate metal or fixed charge, and the layer was put at the interface by hand. The potentials have no explicit long-range electrostatics. PET-MAD's energies favour large dipoles more than r²SCAN's do, so it probably exaggerates differences between layers. The slab's free faces can set its gap. The melt's height is fixed by an assumed volume for each oxide, which the added thickness mostly repeats.", "note": "This is one small glass. Its step scatters from glass to glass by 0.6 to 1.2 V, depending on the layer, so only the mean of many is a prediction. A state's shares are as the DFT code divides it among the atoms, and another division would give other shares.", "zero_of_the_shifts": "The blank only adds HfO₂ to HfO₂, which should shift nothing, yet its vacuum step lies 0.26 ± 0.05 V from that of the stack with no layer, for an unknown cause. So the zero of these shifts is unsure by about that much, and those from the blank were mostly more negative than the measured ones.", "threshold_shift_of_all_cells_V": {"mean": -0.5, "standard_error": 0.07, "cells": 128, "mean_from_the_stack_with_no_layer": -0.235}, "r2SCAN": {"vacuum_step_hafnia_less_silica_eV": -2.171, "slab_gap_eV": 3.29, "highest_filled_state_shares": {"O": 0.95, "Si": 0.03, "Hf": 0.0, "Ge": 0.0, "Sr": 0.02}, "lowest_empty_state_shares": {"O": 0.56, "Si": 0.01, "Hf": 0.22, "Ge": 0.2, "Sr": 0.01}, "threshold_shift_V": 1.173, "largest_force_left_eV_per_angstrom": 0.551, "dopants": {"Ge": {"effective_coordination_number": 4.09, "oxygen_bond_angstrom": 1.774, "share_of_its_oxygens_on_Si": 0.24, "share_of_its_oxygens_on_Hf": 0.62}, "Sr": {"effective_coordination_number": 4.73, "oxygen_bond_angstrom": 2.479, "share_of_its_oxygens_on_Si": 0.22, "share_of_its_oxygens_on_Hf": 0.67}}, "Si_O_Si_bridges": 44, "oxygens_on_one_Si": 8, "O_O_bonds": 0}, "structure_from_the_learned_potentials": {"cell_angstrom": [10.5, 10.5, 29.0], "elements": "O O Si Si Si Si O Si O O O Si O O O O O O O O Si Si Si Si O O O O O O O Si O O O O O O Si O Si O O O Si Si Si Si O O Si Si Si O O O Si O O O O O O Si Si Si O O O O O O Hf O O O Hf O Hf O O Hf Hf O Hf O O O O Hf O Hf Hf O O O O O O O O O O O O O O O O Hf O O Hf Hf O Hf O O O O Hf Hf Hf O Hf Hf Hf Hf O O O O O O Hf O O O O Hf Hf O O Hf Ge O O O Ge Ge O Ge O O O Ge Sr O O O Ge O Sr O O O", "tags": "0100001111100111010100100100001000100110110110111110111110110001001100001121112222212221222111221122212121111112122221121212122112112221121121211111111111111111111111", "positions_angstrom": [[1.488, 1.186, 6.899], [3.663, 1.462, 9.894], [5.208, 3.607, 6.243], [2.001, 6.512, 8.464], [0.108, 1.765, 7.593], [2.524, 10.424, 6.673], [10.23, 3.83, 11.1], [6.91, 2.083, 10.716], [3.877, 3.604, 11.565], [5.567, 0.456, 16.73], [6.454, 3.407, 9.835], [10.142, 4.735, 7.893], [2.964, 9.984, 8.191], [1.207, 8.16, 11.828], [4.594, 9.513, 10.128], [7.355, 2.776, 12.139], [0.076, 7.246, 5.099], [9.298, 8.254, 12.921], [6.92, 10.474, 6.111], [5.16, 9.018, 12.615], [5.449, 0.636, 6.445], [6.545, 5.991, 6.384], [4.457, 5.123, 11.589], [3.738, 6.014, 6.108], [5.057, 3.62, 7.859], [5.74, 5.018, 12.561], [7.717, 6.801, 5.628], [5.443, 2.107, 5.766], [2.614, 6.814, 5.275], [1.752, 9.341, 5.741], [2.244, 6.826, 9.997], [5.653, 4.68, 8.922], [9.348, 0.839, 7.084], [1.266, 7.563, 7.467], [9.612, 9.296, 10.443], [9.539, 5.99, 7.072], [3.376, 6.123, 7.692], [3.615, 1.19, 12.644], [9.377, 5.148, 10.678], [9.103, 8.836, 6.214], [5.669, 9.809, 11.302], [0.197, 1.836, 9.219], [10.342, 3.314, 7.113], [7.977, 1.07, 9.953], [7.188, 4.311, 12.652], [9.23, 7.217, 6.028], [3.289, 2.124, 11.333], [5.067, 8.781, 14.23], [4.844, 5.463, 10.044], [9.067, 4.692, 9.13], [0.224, 2.332, 10.775], [4.172, 0.146, 9.07], [1.979, 6.705, 11.629], [8.159, 5.224, 11.75], [9.87, 6.7, 10.674], [1.155, 5.64, 12.477], [10.085, 8.12, 11.517], [7.96, 9.428, 8.308], [1.715, 2.3, 11.337], [7.097, 9.222, 10.84], [6.523, 4.466, 5.817], [3.907, 4.44, 5.68], [3.986, 0.092, 5.925], [8.212, 9.91, 9.875], [1.427, 7.761, 5.851], [8.323, 10.082, 6.882], [7.507, 4.244, 14.262], [3.539, 6.347, 12.102], [5.176, 6.732, 5.917], [1.083, 5.178, 8.504], [6.45, 5.825, 8.035], [5.37, 0.556, 8.064], [7.586, 1.796, 19.75], [7.541, 3.13, 18.141], [7.55, 4.306, 22.079], [9.262, 9.576, 16.364], [5.969, 9.645, 18.326], [8.143, 6.933, 15.23], [7.551, 8.087, 23.458], [0.555, 6.841, 21.876], [4.05, 4.312, 22.088], [5.801, 5.423, 22.362], [4.048, 8.09, 23.463], [4.125, 5.246, 18.571], [5.801, 0.179, 22.37], [0.55, 4.311, 22.088], [9.3, 1.541, 23.85], [5.715, 2.954, 19.969], [2.299, 1.546, 23.858], [4.05, 2.842, 23.482], [5.8, 1.543, 23.848], [9.338, 9.649, 18.338], [7.57, 7.153, 19.783], [3.487, 0.031, 18.153], [2.3, 9.238, 23.894], [2.3, 3.991, 23.901], [0.535, 3.281, 18.109], [7.542, 8.461, 18.164], [9.297, 3.987, 23.9], [0.553, 9.565, 22.078], [4.043, 1.593, 21.895], [2.561, 8.312, 19.797], [2.299, 6.796, 23.841], [4.68, 7.284, 14.807], [7.549, 1.589, 21.893], [9.279, 3.014, 19.958], [2.382, 3.013, 19.825], [5.888, 5.709, 20.247], [4.596, 7.659, 17.655], [5.978, 4.438, 18.582], [1.172, 0.128, 13.793], [4.038, 6.841, 21.877], [8.471, 8.878, 14.654], [0.552, 8.088, 23.463], [5.802, 9.234, 23.89], [2.3, 0.184, 22.375], [7.55, 9.561, 22.072], [7.668, 0.456, 18.251], [2.984, 1.626, 15.456], [4.049, 9.566, 22.078], [0.571, 7.099, 19.748], [0.55, 2.842, 23.482], [4.021, 1.784, 19.784], [9.302, 6.791, 23.83], [0.523, 1.937, 19.762], [9.3, 5.422, 22.362], [2.3, 5.428, 22.367], [4.148, 6.985, 19.715], [5.71, 0.412, 20.003], [5.803, 3.988, 23.9], [7.588, 5.702, 18.396], [2.261, 0.458, 20.277], [5.798, 6.794, 23.828], [0.552, 1.593, 21.895], [7.55, 2.84, 23.478], [0.523, 5.789, 18.198], [9.315, 0.489, 20.204], [9.299, 9.232, 23.888], [9.378, 5.72, 20.207], [9.321, 4.476, 18.476], [9.302, 0.178, 22.371], [3.793, 9.714, 14.704], [7.549, 6.835, 21.874], [2.184, 4.57, 18.36], [2.833, 0.521, 14.041], [6.516, 9.203, 14.783], [8.797, 0.331, 14.044], [8.94, 4.526, 16.405], [7.59, 5.385, 15.643], [4.018, 1.194, 16.78], [0.646, 0.507, 18.336], [1.959, 9.782, 18.876], [5.844, 0.955, 11.294], [0.73, 8.591, 18.273], [5.728, 8.252, 19.917], [4.388, 6.442, 16.337], [0.741, 4.773, 14.549], [2.876, 5.49, 16.401], [2.234, 5.748, 20.134], [4.102, 2.628, 17.824], [10.232, 1.15, 13.479], [9.333, 8.227, 19.895], [8.307, 1.945, 15.858], [5.889, 5.263, 16.428], [9.957, 1.3, 11.759], [10.318, 2.582, 14.444]]}, "structure_after_r2SCAN": {"cell_angstrom": [10.5, 10.5, 29.0], "elements": "O O Si Si Si Si O Si O O O Si O O O O O O O O Si Si Si Si O O O O O O O Si O O O O O O Si O Si O O O Si Si Si Si O O Si Si Si O O O Si O O O O O O Si Si Si O O O O O O Hf O O O Hf O Hf O O Hf Hf O Hf O O O O Hf O Hf Hf O O O O O O O O O O O O O O O O Hf O O Hf Hf O Hf O O O O Hf Hf Hf O Hf Hf Hf Hf O O O O O O Hf O O O O Hf Hf O O Hf Ge O O O Ge Ge O Ge O O O Ge Sr O O O Ge O Sr O O O", "tags": "0100001111100111010100100100001000100110110110111110111110110001001100001121112222212221222111221122212121111112122221121212122112112221121121211111111111111111111111", "positions_angstrom": [[1.488, 1.186, 6.899], [3.645, 1.524, 9.78], [5.208, 3.607, 6.243], [2.001, 6.512, 8.464], [0.108, 1.765, 7.593], [2.524, 10.424, 6.673], [10.235, 3.899, 11.082], [7.004, 2.177, 10.626], [3.917, 3.583, 11.584], [5.824, 1.333, 16.273], [6.516, 3.499, 9.798], [10.142, 4.735, 7.893], [2.964, 9.984, 8.191], [1.274, 8.248, 11.762], [4.612, 9.617, 10.245], [7.488, 2.879, 12.03], [0.076, 7.246, 5.099], [9.361, 8.444, 12.772], [6.92, 10.474, 6.111], [5.553, 9.393, 12.798], [5.449, 0.636, 6.445], [6.545, 5.991, 6.384], [4.435, 5.127, 11.55], [3.738, 6.014, 6.108], [5.057, 3.62, 7.859], [5.762, 5.059, 12.456], [7.717, 6.801, 5.628], [5.443, 2.107, 5.766], [2.614, 6.814, 5.275], [1.752, 9.341, 5.741], [2.267, 6.855, 9.978], [5.653, 4.68, 8.922], [9.348, 0.839, 7.084], [1.266, 7.563, 7.467], [9.701, 9.404, 10.321], [9.539, 5.99, 7.072], [3.376, 6.123, 7.692], [3.592, 1.047, 12.409], [9.442, 5.251, 10.626], [9.103, 8.836, 6.214], [5.774, 9.996, 11.316], [0.225, 1.873, 9.207], [10.342, 3.314, 7.113], [8.034, 1.155, 9.846], [7.234, 4.421, 12.478], [9.23, 7.217, 6.028], [3.288, 2.143, 11.228], [5.154, 9.066, 14.338], [4.773, 5.445, 10.0], [9.074, 4.724, 9.123], [0.239, 2.406, 10.74], [4.172, 0.146, 9.07], [1.985, 6.759, 11.598], [8.173, 5.387, 11.623], [9.93, 6.807, 10.569], [1.091, 5.732, 12.407], [10.169, 8.235, 11.394], [7.96, 9.428, 8.308], [1.728, 2.401, 11.308], [7.168, 9.366, 10.819], [6.523, 4.466, 5.817], [3.907, 4.44, 5.68], [3.986, 0.092, 5.925], [8.273, 9.993, 9.816], [1.427, 7.761, 5.851], [8.323, 10.082, 6.882], [7.574, 4.365, 14.07], [3.518, 6.331, 12.094], [5.176, 6.732, 5.917], [1.083, 5.178, 8.504], [6.45, 5.825, 8.035], [5.37, 0.556, 8.064], [7.877, 2.095, 19.141], [7.809, 3.524, 17.634], [7.867, 4.722, 21.52], [9.701, 9.428, 15.837], [6.277, 9.991, 17.492], [7.826, 7.181, 14.686], [7.868, 8.503, 22.899], [0.872, 7.256, 21.317], [4.368, 4.728, 21.529], [6.118, 5.839, 21.803], [4.366, 8.506, 22.904], [4.43, 5.652, 18.072], [6.118, 0.595, 21.811], [0.868, 4.727, 21.529], [9.617, 1.957, 23.292], [5.972, 3.338, 19.441], [2.617, 1.962, 23.299], [4.367, 3.258, 22.923], [6.118, 1.959, 23.289], [9.707, 9.954, 17.727], [7.866, 7.589, 19.216], [3.82, 0.356, 17.553], [2.618, 9.654, 23.336], [2.618, 4.407, 23.342], [0.846, 3.622, 17.578], [7.869, 8.834, 17.585], [9.614, 4.402, 23.341], [0.87, 9.981, 21.519], [4.36, 2.009, 21.336], [2.861, 8.712, 19.318], [2.616, 7.212, 23.282], [4.769, 7.495, 14.492], [7.866, 2.005, 21.334], [9.569, 3.371, 19.405], [2.638, 3.367, 19.434], [6.207, 6.166, 19.723], [4.745, 7.976, 17.14], [6.291, 4.847, 18.149], [1.112, 0.185, 13.734], [4.356, 7.257, 21.318], [8.482, 9.04, 14.407], [0.87, 8.504, 22.904], [6.12, 9.65, 23.331], [2.618, 0.6, 21.817], [7.868, 9.977, 21.513], [8.051, 0.808, 17.54], [3.012, 1.98, 15.013], [4.366, 9.982, 21.519], [0.914, 7.461, 19.188], [0.867, 3.257, 22.924], [4.327, 2.139, 19.251], [9.619, 7.207, 23.271], [0.811, 2.29, 19.206], [9.618, 5.838, 21.803], [2.617, 5.844, 21.808], [4.449, 7.426, 19.179], [6.053, 0.819, 19.334], [6.121, 4.404, 23.342], [7.894, 6.107, 17.854], [2.584, 0.823, 19.711], [6.116, 7.21, 23.27], [0.869, 2.009, 21.336], [7.868, 3.255, 22.92], [0.844, 6.113, 17.695], [9.593, 0.864, 19.639], [9.616, 9.648, 23.329], [9.678, 6.115, 19.667], [9.646, 4.856, 17.972], [9.619, 0.594, 21.812], [3.815, 9.956, 14.703], [7.866, 7.251, 21.315], [2.514, 4.836, 17.92], [2.773, 0.607, 13.869], [6.446, 9.468, 15.282], [8.632, 0.49, 13.854], [9.245, 5.006, 15.919], [7.731, 5.639, 15.293], [4.139, 1.69, 16.287], [0.962, 0.84, 17.782], [2.299, 10.142, 18.315], [5.895, 1.126, 11.212], [1.114, 8.925, 17.709], [6.031, 8.7, 19.232], [4.54, 6.602, 15.99], [0.919, 4.728, 14.455], [3.071, 5.624, 15.968], [2.556, 6.134, 19.624], [4.038, 3.091, 17.364], [10.18, 1.211, 13.404], [9.671, 8.608, 19.292], [7.99, 2.275, 15.397], [6.05, 5.45, 16.063], [9.973, 1.343, 11.681], [10.257, 2.636, 14.345]]}, "run_times": ["melt and quench of 2 cells with the learned potential PET-MAD, 64 runs (166 atoms): 2,012 to 7,295 s each on 4 vCPUs (AMD EPYC, Intel Xeon).", "r²SCAN relaxation, 128 runs (166 atoms): 103 to 1,021 s each on 16 vCPUs (AMD EPYC, Intel Xeon).", "HSE06 single point, 4 runs (166 atoms): 735 to 802 s each on 16 vCPUs (AMD EPYC, Intel Xeon)."]}